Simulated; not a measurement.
{"formula": "Zr3Ir", "space_group": "Cmcm", "property": "Bader charges", "method": {"name": "r²SCAN, with Bader's analysis of the density", "program": "our DFT code", "known_error": "In our tests on over 100 crystals, our DFT code's and VASP's mean charges of an element differed by 0.01 e in the median, and by about 0.3 e at most, in perchlorates, where our DFT code's match a calculation with all the electrons."}, "notes": ["Sites are numbered by element in the order of the structure's list, and are given only where an element's atoms differ by 0.05 e or more.", "A Bader charge is not an oxidation state: in a salt it's usually smaller, and in an alloy it also counts how the atoms share the space.", "Our own script averages the atoms' charges, and gives any maximum of the density on a bond between two like atoms of a non-metal or metalloid to those atoms.", "Electrons between the atoms, as in an electride, count as an atom's unless the density has a maximum there.", "The values leave out spin–orbit coupling."], "caution": "The crystal's structure or ground state is in some doubt; see the notes after the results.", "values": {"mean_charges_e": {"Zr": 0.83, "Ir": -2.49}, "charges_of_unlike_sites_e": {"Zr1": 0.99, "Zr2": 0.75}, "mean_basin_volumes_Å3": {"Zr": 19.0, "Ir": 27.6}}, "structure": {"cell": {"a": 3.347, "b": 10.865, "c": 9.318}, "sites": [["Zr", "4c", 0, 0.0789, 0.25], ["Zr", "8f", 0, 0.3672, 0.0499], ["Ir", "4c", 0, 0.7769, 0.25]], "relaxed_in": "r²SCAN", "starting_structure": "a calculated one from the Alexandria database"}, "ground_state": {"method": "r²SCAN", "program": "our DFT code", "energy_above_hull_meV_per_atom": 46, "magnetic_order": "none"}, "notes_on_the_results": {"notes": ["The remaining notes are on the crystal's structure and ground state.", "Another structure of this formula, a measured one (COD 2020030) in space group I-42m, lies 45 meV per atom below the crystal."]}, "run_times": {"this_property": ["Our DFT code, r²SCAN single point with Bader charges (8 atoms, 576 k-points): 60 s on 4 vCPUs (Intel Xeon)."]}}